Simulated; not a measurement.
{"formula": "CuAu6Ga2", "space_group": "C2/m", "property": "Mössbauer parameters", "of": {"nucleus": "197Au"}, "method": {"name": "r²SCAN", "program": "dft", "known_error": "Those of linear gold(I) were 11 to 38% too small, and those of square-planar gold(III) up to 1.9 mm/s off, most of all where the measured one is near zero."}, "notes": ["Spin–orbit coupling is left out, which can move the gradients at and beside Au. In our tests it moved some heavy elements' by next to nothing, and Bi's in Bi₂Se₃ by over half.", "Where the asymmetry is near 1, the signs and Vzz's axis say little."], "structure": {"cell": {"a": 11.749, "b": 3.928, "c": 8.443, "beta": 129.64}, "sites": [["Cu", "2a", 0, 0, 0], ["Au", "4i", 0.0138, 0, 0.6786], ["Au", "4i", 0.3061, 0, 0.3496], ["Au", "4i", 0.3354, 0, 0.9903], ["Ga", "4i", 0.3697, 0, 0.7065]], "relaxed_in": "r²SCAN", "starting_structure": "a calculated one from the Alexandria database"}, "values": {"sites": {"Au1": {"isomer_shift_mm_per_s": null, "quadrupole_splitting_mm_per_s": -1.14, "Vzz_1e21_V_per_m2": -10.6, "asymmetry": 0.27, "Vzz_axis": "at 76° to its shortest bond (to Ga)"}, "Au2": {"isomer_shift_mm_per_s": null, "quadrupole_splitting_mm_per_s": -0.9, "Vzz_1e21_V_per_m2": -7.54, "asymmetry": 0.89, "Vzz_axis": "at 34° to its shortest bond (to Ga)"}, "Au3": {"isomer_shift_mm_per_s": null, "quadrupole_splitting_mm_per_s": 0.43, "Vzz_1e21_V_per_m2": 3.83, "asymmetry": 0.62, "Vzz_axis": "at 16° to its shortest bond (to Ga)"}}}, "ground_state": {"method": "r²SCAN", "program": "dft", "energy_above_hull_meV_per_atom": 40, "magnetic_order": "none"}, "notes_on_the_results": {"notes": ["The parameters are for atoms at rest. Velocities are for the γ ray of 77.3 keV. The splitting has the sign of eQVzz, for the ground level's tabulated quadrupole moment Q of +547 mb (Stone, IAEA, INDC(NDS)-0833, 2021). A site's number counts its element's sites in the structure's order.", "At Au1 the isomer shift comes out as +0.56 mm/s.", "At Au2 the isomer shift comes out as +1.72 mm/s.", "At Au3 the isomer shift comes out as +0.56 mm/s.", "By Löwdin's projections in the DFT code, Au1's d orbitals hold 9.72 electrons, and dxy + dx²−y² − (dxz + dyz)/2 − dz² is −0.01, with z along the axis of Vzz; Au2's d orbitals hold 9.67 electrons, and dxy + dx²−y² − (dxz + dyz)/2 − dz² is −0.01, with z along the axis of Vzz; Au3's d orbitals hold 9.71 electrons, and dxy + dx²−y² − (dxz + dyz)/2 − dz² is +0.01, with z along the axis of Vzz. These counts move charge from anions to cations, so they compare only between sites with like neighbours, and to about 0.03 electron. A positive imbalance makes Vzz more positive, but uneven p orbitals, which aren't counted, often outweigh it.", "The isomer shift is against a source in Pt, from the density at the nucleus by a straight line that is fitted to the measured shifts of 12 sites. It misses those by nearly a fifth of their range, so the shift isn't given as a value."]}, "run_times": {"this_property": ["r²SCAN single point with electric field gradients (9 atoms, 2,700 k-points): 84 s on 16 vCPUs (Intel Xeon).", "r²SCAN single point with electric field gradients on a coarser k-mesh as a check (9 atoms, 1,344 k-points): 1.8 min on 4 vCPUs (Intel Xeon).", "r²SCAN single point (9 atoms, 648 k-points): 19 s on 16 vCPUs (AMD EPYC).", "Together these used 35 vCPU-minutes."]}}